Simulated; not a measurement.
{"conductor": "Au (fcc)", "boundary": "Σ21 (541)[-111] symmetric tilt boundary", "disorientation_deg": 21.8, "series": ["The resistance of grain boundaries in Au (fcc): symmetric tilt about [-111]", "The resistance of the Σ21 (541)[-111] symmetric tilt boundary in cubic conductors"], "method": "Landauer transmission at zero bias between two semi-infinite perfect crystals, from plane-wave PAW DFT in our DFT code, in r²SCAN, PBEsol, LAK (the meta-GGA of Lebeda, Aschebrock and Kümmel) and PBEsol+SOC (with spin–orbit coupling), all on one structure. The junction's potential comes from a slab of 173 atoms, with about 15 Å or more of each crystal, k-points that span 38 Å or more, a Gaussian smearing of 0.1 eV and no search for lower electronic states. Each crystal's potential comes from a bulk run of its own. The plane waves fade out smoothly around 420 eV in r²SCAN, 330 eV in PBEsol, 570 eV in LAK and 330 eV in PBEsol+SOC. The conductance per area, G, is averaged over the electrons' energies at 300 K, with the atoms at rest, and is summed over 1,692 inequivalent k-points in r²SCAN, which the program refined. With G₁ and G₂ the perfect crystals' ballistic conductances, the specific resistance is 1/G − (1/G₁ + 1/G₂)/2, a formula that takes the arriving electrons' directions to be randomised. 1 fΩ m² is 10⁻¹⁵ Ω m². In r²SCAN, PBEsol, LAK and PBEsol+SOC we left out the program's second self-consistent run, at 300 K and on refined k-points.", "structure_found_by": "The clean boundary is flat, ordered and at 0 K. 1,380 trials on interatomic potentials, ranked by the learned potential PET-MAD, proposed its forms. r²SCAN relaxed the best in a periodic bicrystal, whose boundaries are about 13 Å apart, and this is the lowest that ended soundly, or the simplest that ties with it. It was then set between two perfect crystals at r²SCAN's lattice, which were held at the offset of that bicrystal's grains, and r²SCAN relaxed the 25 Å between them again, in a slab with about 7 Å or more of each.", "tests": "On 15 ordered grain boundaries in 11 conductors, 25 Å of each crystal in the slab changed the resistance by at most 0.5%. Relaxing a region about 10 Å thicker around each of those boundaries changed its resistance by at most 2%. As a second code, SIESTA with TBtrans repeated 200 of our smaller ordered boundaries in PBEsol, on the same structures and by the same formula. Of those, 95 had a guest, and 183 were drawn at random. It gave no result on 2 more. Our DFT code's whole resistance differed from SIESTA's by a median 1.3%, and by at most 20%.", "lab_check": "This method missed its lab check. As a share of what measured polycrystals show for each boundary crossed, which is itself uncertain by up to twofold, the median resistance of clean coincidence boundaries was about 90% in Al, 20% in Cu and 20% in Ni. Against less certain measurements it was about 50% in Au and 80% in Mo. Aluminium's coherent twin resisted 9 times as much as in its one measurement, in each of two programs. Earlier studies by this method missed too, as real boundaries in bulk metals resisted more than the calculated ones.", "doubts": ["Some of these results are doubtful; see the notes after them."], "results": {"r²SCAN": {"specific_resistance_fOhm_m2": 0.123, "conductance_per_fOhm_m2": 0.8059, "perfect_crystal's_ballistic_conductance_per_fOhm_m2": 0.895, "percent_of_channels_reflected": 9.94, "program's_estimate_of_the_k_sum's_error_in_the_conductance_percent": 0.3}, "PBEsol": {"specific_resistance_fOhm_m2": 0.134, "conductance_per_fOhm_m2": 0.7968, "perfect_crystal's_ballistic_conductance_per_fOhm_m2": 0.892, "percent_of_channels_reflected": 10.7, "program's_estimate_of_the_k_sum's_error_in_the_conductance_percent": 0.3}, "LAK": {"specific_resistance_fOhm_m2": 0.115, "conductance_per_fOhm_m2": 0.8131, "perfect_crystal's_ballistic_conductance_per_fOhm_m2": 0.897, "percent_of_channels_reflected": 9.32, "program's_estimate_of_the_k_sum's_error_in_the_conductance_percent": 0.2}, "PBEsol+SOC": {"specific_resistance_fOhm_m2": 0.151, "conductance_per_fOhm_m2": 0.7837, "perfect_crystal's_ballistic_conductance_per_fOhm_m2": 0.889, "percent_of_channels_reflected": 11.9, "program's_estimate_of_the_k_sum's_error_in_the_conductance_percent": 0.4}}, "range_across_methods_as_percent_of_their_mean": 28.1, "resistivity_that_one_such_boundary_across_a_line_every_10_nm_would_add_uOhm_cm": {"r²SCAN": 1.23, "PBEsol": 1.34, "LAK": 1.15, "PBEsol+SOC": 1.51}, "copper_calculated_likewise": {"boundary": "Σ21 (541)[-111] symmetric tilt boundary", "specific_resistance_fOhm_m2": {"r²SCAN": 0.115, "PBEsol": 0.114, "LAK": 0.118}, "this_boundary's_over_that": {"r²SCAN": 1.1, "PBEsol": 1.2, "LAK": 0.97}}, "the_boundary": {"about": "In r²SCAN, for the clean boundary in the periodic bicrystal. A bond joins atoms within 3.52 Å. An atom is disturbed if its neighbours lie, as a root mean square, over a tenth of the shortest bond from their places in either grain. The grains are distorted even in their middles, so the bicrystal's two boundaries interact. ", "lattice_constants_A": [4.124, 4.124, 4.124], "energy_J_m2": 0.375, "excess_volume_A3_per_A2": 0.28, "repeat's_area_A2": 55.1, "the_boundary's_plane_is": "a mirror", "disturbed_atoms_per_nm2": 34.5, "net_bonds_missing_per_nm2": 12.7, "shortest_distances_A": {"bicrystal": {"Au–Au": 2.67}, "bulk": {"Au–Au": 2.92}}}, "its_electrons": {"method": "r²SCAN", "percent_reflected_at_0.15_eV_below_the_Fermi_level_at_it_and_0.15_eV_above": [8.8, 9.9, 11], "least_and_most_Bader_charge_e": {"between_the_crystals": {"Au": [-0.04, 0.01]}, "in_the_lower_crystal": {"Au": 0.0}}}, "structure": {"repeat_in_the_plane_A": [[7.1438, 0.0, 0.0], [0.0, 7.7162, 0.0]], "lower_crystal": {"fills_the_heights_below_A": 0.3, "vectors_A": [[-7.1438, 0.0, 0.0], [0.0, -7.7162, 0.0], [-2.3813, 1.6535, 0.3182]], "atoms_A": [["Au", 0.0, 3.858, 6.505]]}, "atoms_between_A": [["Au", 2.375, 3.307, 0.454], ["Au", -0.002, 4.962, 0.775], ["Au", 4.757, 6.616, 1.088], ["Au", 2.372, 0.549, 1.408], ["Au", -0.009, 2.205, 1.733], ["Au", 4.758, 3.861, 2.037], ["Au", 2.372, 5.512, 2.37], ["Au", -0.014, 7.167, 2.691], ["Au", 4.746, 1.103, 2.998], ["Au", 2.368, 2.761, 3.307], ["Au", -0.003, 4.417, 3.642], ["Au", 4.748, 6.067, 3.948], ["Au", 2.355, -0.003, 4.271], ["Au", -0.023, 1.66, 4.593], ["Au", 4.762, 3.323, 4.879], ["Au", 2.371, 4.961, 5.245], ["Au", -0.026, 6.608, 5.564], ["Au", 4.724, 0.544, 5.849], ["Au", 2.355, 2.218, 6.144], ["Au", 0.021, 3.873, 6.542], ["Au", 4.75, 5.516, 6.827], ["Au", 2.329, 7.139, 7.14], ["Au", 7.086, 1.12, 7.438], ["Au", 4.764, 2.804, 7.674], ["Au", 2.4, 4.428, 8.177], ["Au", -0.02, 6.029, 8.469], ["Au", 4.703, -0.033, 8.688], ["Au", 2.319, 1.684, 8.92], ["Au", 0.085, 3.371, 9.554], ["Au", 4.785, 5.001, 9.786], ["Au", 2.317, 6.618, 10.054], ["Au", 7.076, 0.593, 10.236], ["Au", 4.739, 2.287, 10.369], ["Au", 2.499, 4.033, 11.242], ["Au", 7.107, 5.495, 11.477], ["Au", 4.723, 7.236, 11.56], ["Au", 2.325, 1.288, 11.654], ["Au", 4.871, 2.003, 13.01], ["Au", -0.005, 0.269, 13.01], ["Au", 2.337, 6.322, 13.01], ["Au", 4.757, 4.723, 13.01], ["Au", 0.373, 3.122, 13.01], ["Au", 2.325, 1.288, 14.366], ["Au", 4.723, 7.236, 14.46], ["Au", 7.107, 5.495, 14.543], ["Au", 2.499, 4.033, 14.778], ["Au", 4.739, 2.287, 15.651], ["Au", 7.076, 0.593, 15.784], ["Au", 2.317, 6.618, 15.966], ["Au", 4.785, 5.001, 16.233], ["Au", 0.085, 3.371, 16.466], ["Au", 2.319, 1.684, 17.1], ["Au", 4.703, -0.033, 17.332], ["Au", -0.02, 6.029, 17.551], ["Au", 2.4, 4.428, 17.843], ["Au", 4.764, 2.804, 18.346], ["Au", 7.086, 1.12, 18.582], ["Au", 2.329, 7.139, 18.88], ["Au", 4.75, 5.516, 19.193], ["Au", 0.021, 3.873, 19.478], ["Au", 2.355, 2.218, 19.876], ["Au", 4.724, 0.544, 20.171], ["Au", -0.026, 6.608, 20.456], ["Au", 2.371, 4.961, 20.775], ["Au", 4.762, 3.323, 21.141], ["Au", -0.023, 1.66, 21.427], ["Au", 2.355, -0.003, 21.749], ["Au", 4.748, 6.067, 22.072], ["Au", -0.003, 4.417, 22.378], ["Au", 2.368, 2.761, 22.713], ["Au", 4.746, 1.103, 23.022], ["Au", -0.014, 7.167, 23.329], ["Au", 2.372, 5.512, 23.65], ["Au", 4.758, 3.861, 23.983], ["Au", -0.009, 2.205, 24.287], ["Au", 2.372, 0.549, 24.612], ["Au", 4.757, 6.616, 24.932], ["Au", -0.002, 4.962, 25.245], ["Au", 2.375, 3.307, 25.566]], "upper_crystal": {"fills_the_heights_above_A": 25.72, "vectors_A": [[7.1438, 0.0, 0.0], [0.0, 7.7162, 0.0], [2.3813, -1.6535, 0.3182]], "atoms_A": [["Au", 0.0, 3.858, 19.515]]}}, "notes_on_the_results": {"doubts": ["The bicrystal in which it was searched was distorted even in its grains' middles, so thicker grains may have another form."]}, "run_times": ["r²SCAN relaxation between two leads, in our DFT code (123 atoms): 558 s on 32 vCPUs (AMD EPYC 9755).", "r²SCAN transmission in our DFT code (173 atoms): 304 s on one H100.", "PBEsol transmission in our DFT code (173 atoms): 261 s on one H100.", "LAK transmission in our DFT code (173 atoms): 420 s on one H100.", "PBEsol+SOC transmission in our DFT code (173 atoms): 1,337 s on one H100."]}